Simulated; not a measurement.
{"title": "First ligand exchange, on hydroxylated monoclinic ZrO₂(-111), with 4.5 bridging OH per nm²: HfCl₄ binds at O–H and loses Cl as HCl", "sort": "first ligand exchange", "process": "Steps of this sort occur in a precursor's half-cycle of atomic layer deposition. These molecules and this surface are one of many combinations that were calculated for comparison, and need not be a working process.", "equation": "O–H* + HfCl₄ → O–HfCl₃* + HCl", "notation": "A star marks what is bound to the surface.", "surface": "hydroxylated monoclinic ZrO₂(-111), with 4.5 bridging OH per nm²", "molecules": ["HfCl₄, hafnium tetrachloride", "HCl, hydrogen chloride"], "series": [{"series": "on several surfaces: HfCl₄ binds at X–H and loses Cl as HCl", "what_changes": "the surface", "here": "hydroxylated monoclinic ZrO₂(-111), with 4.5 bridging OH per nm²"}, {"series": "on hydroxylated monoclinic ZrO₂(-111), with 4.5 bridging OH per nm²: MCl₄ binds at O–H and loses Cl as HCl", "what_changes": "the central atom M", "here": "Hf"}, {"series": "on hydroxylated monoclinic ZrO₂(-111), with 4.5 bridging OH per nm²: HfL₄ binds at O–H and loses L as HL", "what_changes": "the ligand L", "here": "Cl"}], "method": {"slab": "The slab was cut from the bulk crystal, with 3 trilayers, of which the lowest is held. Water was split on it, at places that were sought with the learned potential PET-MAD and ranked in r²SCAN+rVV10. Its back has the same ending, which is held too. The cell has r²SCAN+rVV10's own lattice constants. Every OH bridges two Zr, whereas half of those on the like face of HfO₂ are terminal, so the two differ in their sites as well as their cation. For this record DFT relaxed all but the 45 held atoms of the slab's 126 (Zr₃₆H₁₂O₇₈), in a periodic cell of 11.97 by 12.18 Å at 114° (1.33 nm²) that is 27.5 Å high.", "dft": "Plane-wave PAW DFT in our DFT code, with a cutoff of 540 eV (around which the plane waves fade out), the Γ point alone, Gaussian smearing of 0.01 eV and a dipole correction. Each gas is one molecule in a box, at the same cutoff. Structures were converged on r²SCAN+rVV10's own forces, to 0.03 eV/Å unless a doubt says otherwise, by our optimiser, in which a learned potential only chooses the next point. Each energy is then a single point with a search for lower electronic states, magnetic ones included. The values in HSE06-D3(BJ), rev-vdW-DF2, RPBE and ωB97M-V are such single points on r²SCAN+rVV10's structures, and not those methods' own minima or saddles. RPBE has no dispersion term, so can put a state that dispersion binds, as it does a large adsorbed molecule, far too high.", "search": "Paths were searched with the potential PET-MAD (PET-MAD-S 1.6, learned from r²SCAN without spin), with D3(BJ) added. From 22 choices of reacting atoms it relaxed 160 poses with the bonds half made, tried to climb from 32 of them to saddles, and drove the bonds from 20 other starts, and found 7 paths, repeats included. The choices were of these sorts: at an OH bonded to two Zr, with that group's own hydrogen; at an O atom bonded to three Zr, with the proton of a neighbour, an OH bonded to two Zr; at an OH bonded to two Zr, with that group's own hydrogen, from a start that also touches an O atom bonded to three Zr. A second learned potential made 158 further searches for saddles and relaxed 200 poses of the adsorbed gas. The path that is given began as the second potential's proposal. 6 of the lowest paths were then tried in DFT. The record gives one that runs downhill from the gas if there is one, and otherwise the lowest, preferring those without side reactions. Each saddle has a negative curvature in DFT, and was followed down on both sides. A lower path, or another reaction altogether, may exist. Any barrier between the gas and the path's start wasn't searched for in DFT.", "zero_point_terms": "They are harmonic, from the vibrations of 12 atoms at and around the reacting bonds, with all the others held. Each is for r²SCAN+rVV10's own states, and needn't suit a method whose value is between others.", "warnings": "The optimiser's points go through the program's interface for dynamics, which can warn of a trajectory's energy whenever the search jumps to an unrelated structure. A real change of electronic state at a given structure shows against its single point, and is then listed as a doubt."}, "known_errors": ["This sort of step missed our check against measurements. Against 4 measured apparent activation energies, of silanes with silica's OH and of water with Al–CH₃, with zero-point terms added, r²SCAN+rVV10 was off by 0.27 eV on average (31% of their mean size), and too low in 2. On the same structures the error was 0.26 eV (30%) in HSE06-D3(BJ), 0.28 eV (33%) in rev-vdW-DF2, 0.48 eV (56%) in RPBE. Of 5 differences over 0.3 eV between those cases, r²SCAN+rVV10 had the right sign in 3, and was off by 0.45 eV (55%) on average. One reference was measured in supercritical CO₂, and one is our slope through two measured rates. No barrier of a metal precursor, or on a nitride, was checked. As a rough test of energies, one molecule's ligand exchanges in r²SCAN+rVV10 released this share of a whole cycle's measured heat, which includes the film's condensation: 72% for Al₂O₃.", "In 97 random steps of this kind, searched with one potential, a second search with twice the tries found a path more than 0.1 eV lower, or one with no barrier, in 16, where barriers averaged 0.9 eV. Three slower ones hadn't ended, and neither search can find a mechanism that wasn't among its routes.", "On our structures, mostly of non-metals, VASP's single points repeated 133 of r²SCAN+rVV10's barriers to 0.008 eV on average (1% of their mean size), and 159 reaction energies to 0.012 eV (1%). A finer k-mesh moved such values by under 0.01 eV on average (under 1%), and by 0.17 eV at most.", "Energies are electronic ones, extrapolated to no smearing, with no zero-point, thermal or entropy terms and no spin–orbit coupling. They hold for this slab and coverage, and the slab's size wasn't varied for this case."], "reacting_bonds": {"site_and_mechanism": "at an OH bonded to two Zr, with that group's own hydrogen, from a start that also touches an O atom bonded to three Zr", "bonds_to_form": ["H121–Cl129", "Hf127–O115"], "bonds_to_break": ["O115–H121"], "pairs_that_the_search_drew_together": ["Hf127–O110"], "bonds_free_to_break_or_stay": ["Hf127–Cl129"]}, "outcome": "Two saddles were found on the path. The path's largest rise is from the adsorbed complex to the products apart.", "values": [{"quantity": "barrier", "definition": "The energy of saddle 1 less that of the adsorbed complex. It's the path's largest rise from a minimum to a later saddle. The path itself starts 0.40 eV above the latter, and no barrier between those two was calculated.", "eV": {"r²SCAN+rVV10": 1.18, "HSE06-D3(BJ)": 1.23, "rev-vdW-DF2": 1.09, "RPBE": 1.24, "ωB97M-V": 1.3}, "agreement": "The slab's 4 methods with dispersion span 0.21 eV, or 18% of r²SCAN+rVV10's value.", "zero_point_term_to_add_eV": {"r²SCAN+rVV10": -0.04}}, {"quantity": "saddle's energy from the gas", "definition": "The energy of saddle 1 less that of the reactants apart. It's negative where the saddle lies below the gas's level.", "eV": {"r²SCAN+rVV10": -2.29, "HSE06-D3(BJ)": -2.65, "rev-vdW-DF2": -1.84, "RPBE": -0.07, "ωB97M-V": -2.4}, "agreement": "The slab's 4 methods with dispersion agree on the sign, and span 0.81 eV, or 35% of r²SCAN+rVV10's value. RPBE, without dispersion, has the same sign as r²SCAN+rVV10.", "zero_point_term_to_add_eV": {"r²SCAN+rVV10": 0.0}}, {"quantity": "reverse barrier, out of an earlier well", "definition": "The energy of saddle 1 less that of intermediate 1. It's the largest such rise on the way back from the path's end. Intermediate 1 comes before the step's own change is complete, and from the path's end back to it the largest rise is only 0.03 eV in r²SCAN+rVV10.", "eV": {"r²SCAN+rVV10": 1.01, "HSE06-D3(BJ)": 1.03, "rev-vdW-DF2": 0.92, "RPBE": 0.8, "ωB97M-V": 1.13}, "agreement": "The slab's 4 methods with dispersion span 0.21 eV, or 21% of r²SCAN+rVV10's value.", "zero_point_term_to_add_eV": {"r²SCAN+rVV10": -0.06}}, {"quantity": "largest rise", "definition": "Each method's own largest rise from one state to a later one, between the reactants and the products, among the states that it calculated. In r²SCAN+rVV10 it's from the adsorbed complex to the products apart.", "eV": {"r²SCAN+rVV10": 1.5, "HSE06-D3(BJ)": 1.59, "rev-vdW-DF2": 1.32, "RPBE": 1.24, "ωB97M-V": 1.53}, "agreement": "The slab's 4 methods with dispersion span 0.27 eV, or 18% of r²SCAN+rVV10's value.", "zero_point_term_to_add_eV": {"r²SCAN+rVV10": -0.14}}, {"quantity": "adsorption energy", "definition": "The energy of the adsorbed complex less that of the reactants apart. It's negative where the gas binds. The value includes a change of the surface's own, in which Zr98–O118 parted. Places near the reacting sites were searched, and DFT also began from the lowest pose of a separate search over the whole face.", "eV": {"r²SCAN+rVV10": -3.46, "HSE06-D3(BJ)": -3.88, "rev-vdW-DF2": -2.94, "RPBE": -1.32, "ωB97M-V": -3.7}, "agreement": "The slab's 4 methods with dispersion agree on the sign, and span 0.94 eV, or 27% of r²SCAN+rVV10's value. RPBE, without dispersion, has the same sign as r²SCAN+rVV10.", "zero_point_term_to_add_eV": {"r²SCAN+rVV10": 0.04}}, {"quantity": "reaction energy", "definition": "The energy of the products apart less that of the reactants apart. It's negative where the step releases energy. The surface after was relaxed from this path's end, and may not be in its lowest form.", "eV": {"r²SCAN+rVV10": -1.96, "HSE06-D3(BJ)": -2.29, "rev-vdW-DF2": -1.62, "RPBE": -0.29, "ωB97M-V": -2.16}, "agreement": "The slab's 4 methods with dispersion agree on the sign, and span 0.67 eV, or 34% of r²SCAN+rVV10's value. RPBE, without dispersion, has the same sign as r²SCAN+rVV10.", "zero_point_term_to_add_eV": {"r²SCAN+rVV10": -0.1}}, {"quantity": "reaction energy before anything leaves", "definition": "The energy of the path's end less that of the reactants apart.", "eV": {"r²SCAN+rVV10": -2.65, "HSE06-D3(BJ)": -2.99, "rev-vdW-DF2": -2.22, "RPBE": -0.39, "ωB97M-V": -2.85}, "agreement": "The slab's 4 methods with dispersion agree on the sign, and span 0.77 eV, or 29% of r²SCAN+rVV10's value. RPBE, without dispersion, has the same sign as r²SCAN+rVV10.", "zero_point_term_to_add_eV": {"r²SCAN+rVV10": -0.05}}, {"quantity": "desorption energy of what leaves", "definition": "The energy of the products apart less that of the path's end. It includes the surface's relaxation afterwards, and no barrier to it was searched for.", "eV": {"r²SCAN+rVV10": 0.69, "HSE06-D3(BJ)": 0.7, "rev-vdW-DF2": 0.6, "RPBE": 0.1, "ωB97M-V": 0.69}, "agreement": "The slab's 4 methods with dispersion agree on the sign, and span 0.10 eV, or 14% of r²SCAN+rVV10's value. RPBE, without dispersion, has the same sign as r²SCAN+rVV10.", "zero_point_term_to_add_eV": {"r²SCAN+rVV10": -0.05}}], "rate_constants": {"about": "log₁₀ of rates in s⁻¹ over one saddle at one site, by harmonic transition-state theory. Each takes its method's energies, and r²SCAN+rVV10's quantum vibrations of the atoms that the zero-point terms cover, with those under 50 cm⁻¹ raised to that. The spread is that of the methods with dispersion. It isn't the whole error, since tunnelling, other paths, anharmonic motion and the other atoms' entropy are left out. None is given where a barrier is too low for the theory, or from a molecule that the method binds by under 3kT. They haven't been checked against measurements, and aren't rates of growth or etching.", "tables": [{"of": "From the adsorbed complex over saddle 1. The molecule can desorb instead, so this doesn't rank gases by how readily they react. The products lie above this saddle, so the whole step can be far slower.", "rates": [{"celsius": 100, "log10_per_second": {"r²SCAN+rVV10": -3.3, "HSE06-D3(BJ)": -4.0, "rev-vdW-DF2": -2.1, "RPBE": -4.1, "ωB97M-V": -4.9}, "spread_in_decades": 2.8}, {"celsius": 200, "log10_per_second": {"r²SCAN+rVV10": 0.0, "HSE06-D3(BJ)": -0.6, "rev-vdW-DF2": 0.9, "RPBE": -0.7, "ωB97M-V": -1.3}, "spread_in_decades": 2.2}, {"celsius": 300, "log10_per_second": {"r²SCAN+rVV10": 2.0, "HSE06-D3(BJ)": 1.6, "rev-vdW-DF2": 2.8, "RPBE": 1.5, "ωB97M-V": 1.0}, "spread_in_decades": 1.8}, {"celsius": 400, "log10_per_second": {"r²SCAN+rVV10": 3.5, "HSE06-D3(BJ)": 3.1, "rev-vdW-DF2": 4.1, "RPBE": 3.0, "ωB97M-V": 2.6}, "spread_in_decades": 1.5}]}, {"of": "Backwards from intermediate 1 over saddle 1.", "rates": [{"celsius": 100, "log10_per_second": {"r²SCAN+rVV10": -0.5, "HSE06-D3(BJ)": -0.7, "rev-vdW-DF2": 0.7, "RPBE": 2.3, "ωB97M-V": -2.1}, "spread_in_decades": 2.8}, {"celsius": 200, "log10_per_second": {"r²SCAN+rVV10": 2.2, "HSE06-D3(BJ)": 2.1, "rev-vdW-DF2": 3.2, "RPBE": 4.4, "ωB97M-V": 1.0}, "spread_in_decades": 2.2}, {"celsius": 300, "log10_per_second": {"r²SCAN+rVV10": 4.0, "HSE06-D3(BJ)": 3.9, "rev-vdW-DF2": 4.8, "RPBE": 5.8, "ωB97M-V": 3.0}, "spread_in_decades": 1.8}, {"celsius": 400, "log10_per_second": {"r²SCAN+rVV10": 5.3, "HSE06-D3(BJ)": 5.1, "rev-vdW-DF2": 5.9, "RPBE": 6.8, "ωB97M-V": 4.4}, "spread_in_decades": 1.5}]}]}, "notes": ["A separate search over sites and conformers found no product of this equation alone that lies more than 0.05 eV below this path's."], "states": {"about": "All of these are r²SCAN+rVV10's, unless a key names another method. An atom's number is its place in the cell, and a bonded neighbour is any atom within about 1.3 times the sum of the covalent radii, which at a saddle can be a mere contact. Energies count from the surface before the step, with any arriving gas far away. An imaginary wavenumber is from DFT's curvature along a direction that the optimiser's model gave, so its size is a lower limit. Stiff vibrations are the harmonic ones above 1300 cm⁻¹, of the atoms around the reacting bonds alone. A slab's gap and edges are those of the whole thin slab at its k-points, surface states and underside included, so they aren't the material's own. Where a molecule has no bound empty level, its LUMO is a state of its box. The dipole is the whole cell's, and is positive where its positive end is on top.", "in_order": [{"state": "the surface before the step", "is": "a minimum", "lengths_Å": {"O115–H121": 0.96}, "stiff_vibrations_per_cm": [3806], "bonded_neighbours_Å": {"O110": "Zr97 2.08, Zr101 2.22, Zr105 2.27", "O115": "H121 0.96, Zr92 2.22, Zr105 2.22", "H121": "O115 0.96"}, "bader_charges_e": {"O110": -1.35, "O115": -1.28, "H121": 0.57}, "gap_eV": {"r²SCAN+rVV10": 4.43, "HSE06-D3(BJ)": 5.56}, "band_edges_from_the_vacuum_eV": {"r²SCAN+rVV10": {"highest_filled": -6.52, "lowest_empty": -2.09}, "HSE06-D3(BJ)": {"highest_filled": -7.22, "lowest_empty": -1.67}}, "dipole_e_Å": 0.0}, {"state": "the arriving gas", "is": "a molecule of HfCl₄", "lengths_Å": {"Hf127–Cl129": 2.3}, "bonded_neighbours_Å": {"Hf127": "Cl129 2.30, Cl128 2.30, Cl130 2.30, Cl131 2.30", "Cl129": "Hf127 2.30"}, "bader_charges_e": {"Hf127": 2.39, "Cl129": -0.6}, "homo_lumo_gap_eV": {"r²SCAN+rVV10": 5.88, "HSE06-D3(BJ)": 6.82}}, {"state": "the adsorbed complex", "is": "a minimum off the path, the lowest that was found with the gas whole, which may lie at another site", "energy_eV": -3.46, "lengths_Å": {"Hf127–Cl129": 2.42, "Hf127–O108": 2.09, "Hf127–O118": 2.1}, "stiff_vibrations_per_cm": [3866], "bonded_neighbours_Å": {"O108": "Hf127 2.09, Zr98 2.24, Zr102 2.28, Zr105 2.53", "O118": "H126 0.96, Hf127 2.10, Zr105 2.17", "Hf127": "O108 2.09, O118 2.10, Cl128 2.37, Cl129 2.42, Cl131 2.45, Cl130 2.55", "Cl129": "Hf127 2.42"}, "bader_charges_e": {"O108": -1.39, "O118": -1.28, "Hf127": 2.57, "Cl129": -0.68, "sum over the atoms from the gas": -0.18}, "gap_eV": {"r²SCAN+rVV10": 4.39, "HSE06-D3(BJ)": 5.5}, "dipole_e_Å": -0.83, "other_bonds_since_the_reactants": "Zr98–Cl130, Zr102–Cl131, O108–Hf127 and O118–Hf127 formed, and Zr98–O118 parted"}, {"state": "the path's start", "is": "a minimum", "energy_eV": -3.06, "lengths_Å": {"H121–Cl129": 3.21, "Hf127–O115": 2.41, "O115–H121": 0.97, "Hf127–O110": 2.12, "Hf127–Cl129": 2.48}, "stiff_vibrations_per_cm": [3770], "bonded_neighbours_Å": {"O110": "Hf127 2.12, Zr97 2.16, Zr105 2.32, Zr101 2.41", "O115": "H121 0.97, Zr92 2.28, Zr105 2.33, Hf127 2.41", "H121": "O115 0.97", "Hf127": "O119 2.09, O110 2.12, O115 2.41, Cl130 2.37, Cl129 2.48, Cl131 2.56, Cl128 2.71", "Cl129": "Hf127 2.48"}, "bader_charges_e": {"O110": -1.35, "O115": -1.29, "H121": 0.58, "Hf127": 2.57, "Cl129": -0.7, "sum over the atoms from the gas": -0.15}, "gap_eV": {"r²SCAN+rVV10": 3.97, "HSE06-D3(BJ)": 4.95}, "dipole_e_Å": -1.01, "other_bonds_since_the_reactants": "Zr91–O118, Zr101–Cl128, Zr105–Cl131 and O119–Hf127 formed, and Zr103–O119 and Zr105–O118 parted"}, {"state": "saddle 1", "is": "a saddle", "energy_eV": -2.29, "lengths_Å": {"H121–Cl129": 1.74, "Hf127–O115": 2.21, "O115–H121": 1.05, "Hf127–O110": 2.15, "Hf127–Cl129": 3.38}, "angles_deg": {"O115–H121–Cl129": 158, "Hf127–Cl129–H121": 47, "H121–O115–Hf127": 96, "Cl129–Hf127–O115": 54}, "imaginary_wavenumber_per_cm": 68, "stiff_vibrations_per_cm": [2250], "bonded_neighbours_Å": {"O110": "Hf127 2.15, Zr97 2.18, Zr101 2.30, Zr105 2.32", "O115": "H121 1.05, Hf127 2.21, Zr92 2.25, Zr105 2.30", "H121": "O115 1.05", "Hf127": "O119 2.04, O110 2.15, O115 2.21, Cl130 2.35, Cl131 2.47, Cl128 2.54", "Cl129": "none"}, "bader_charges_e": {"O110": -1.35, "O115": -1.35, "H121": 0.59, "Hf127": 2.6, "Cl129": -0.72}, "gap_eV": {"r²SCAN+rVV10": 3.42, "HSE06-D3(BJ)": 4.39}, "dipole_e_Å": -1.2, "other_bonds_since_the_reactants": "Zr91–O118, Zr101–Cl128, Zr105–Cl131 and O119–Hf127 formed, and Zr103–O119 and Zr105–O118 parted"}, {"state": "intermediate 1", "is": "a minimum", "energy_eV": -3.3, "lengths_Å": {"H121–Cl129": 2.34, "Hf127–O115": 2.25, "O115–H121": 0.99, "Hf127–O110": 2.03, "Hf127–Cl129": 4.91}, "stiff_vibrations_per_cm": [3394], "bonded_neighbours_Å": {"O110": "Hf127 2.03, Zr97 2.21, Zr105 2.30, Zr101 2.40", "O115": "H121 0.99, Hf127 2.25, Zr92 2.35, Zr105 2.36", "H121": "O115 0.99", "Hf127": "O110 2.03, O119 2.06, O115 2.25, Cl130 2.37, Cl131 2.46, Cl128 2.49", "Cl129": "Zr102 2.55"}, "bader_charges_e": {"O110": -1.34, "O115": -1.33, "H121": 0.61, "Hf127": 2.59, "Cl129": -0.72}, "gap_eV": {"r²SCAN+rVV10": 3.94, "HSE06-D3(BJ)": 4.93}, "dipole_e_Å": -0.83, "other_bonds_since_the_reactants": "Zr91–O118, Zr101–Cl128, Zr102–Cl129, Zr105–Cl131 and O119–Hf127 formed, and Zr103–O119 and Zr105–O118 parted"}, {"state": "saddle 2", "is": "a saddle", "energy_eV": -2.62, "lengths_Å": {"H121–Cl129": 1.3, "Hf127–O115": 2.02, "O115–H121": 2.29, "Hf127–O110": 2.11, "Hf127–Cl129": 4.72}, "angles_deg": {"O115–H121–Cl129": 148, "Hf127–Cl129–H121": 10, "H121–O115–Hf127": 105, "Cl129–Hf127–O115": 41}, "imaginary_wavenumber_per_cm": 166, "stiff_vibrations_per_cm": [2689], "bonded_neighbours_Å": {"O110": "Hf127 2.11, Zr97 2.17, Zr101 2.29, Zr105 2.31", "O115": "Hf127 2.02, Zr92 2.17, Zr105 2.28", "H121": "Cl129 1.30", "Hf127": "O115 2.02, O119 2.06, O110 2.11, Cl130 2.38, Cl131 2.49, Cl128 2.61", "Cl129": "H121 1.30, Zr102 2.94"}, "bader_charges_e": {"O110": -1.35, "O115": -1.32, "H121": 0.37, "Hf127": 2.58, "Cl129": -0.36}, "gap_eV": {"r²SCAN+rVV10": 4.39, "HSE06-D3(BJ)": 5.47}, "dipole_e_Å": -0.72, "other_bonds_since_the_reactants": "Zr91–O118, Zr101–Cl128, Zr102–Cl129, Zr105–Cl131 and O119–Hf127 formed, and Zr103–O119 and Zr105–O118 parted"}, {"state": "the path's end", "is": "a minimum", "energy_eV": -2.65, "lengths_Å": {"H121–Cl129": 1.31, "Hf127–O115": 2.0, "O115–H121": 2.85, "Hf127–O110": 2.12, "Hf127–Cl129": 4.82}, "stiff_vibrations_per_cm": [2596], "bonded_neighbours_Å": {"O110": "Hf127 2.12, Zr97 2.16, Zr101 2.28, Zr105 2.32", "O115": "Hf127 2.00, Zr92 2.15, Zr105 2.28", "H121": "Cl129 1.31", "Hf127": "O115 2.00, O119 2.05, O110 2.12, Cl130 2.38, Cl131 2.52, Cl128 2.60", "Cl129": "H121 1.31, Zr102 2.92"}, "bader_charges_e": {"O110": -1.35, "O115": -1.31, "H121": 0.37, "Hf127": 2.58, "Cl129": -0.37}, "gap_eV": {"r²SCAN+rVV10": 4.36, "HSE06-D3(BJ)": 5.42}, "dipole_e_Å": -0.7, "other_bonds_since_the_reactants": "Zr91–O118, Zr101–Cl128, Zr102–Cl129, Zr105–Cl131 and O119–Hf127 formed, and Zr103–O119 and Zr105–O118 parted"}, {"state": "the surface after the step", "is": "a minimum", "lengths_Å": {"Hf127–O115": 2.0, "Hf127–O110": 2.13}, "bonded_neighbours_Å": {"O110": "Hf127 2.13, Zr97 2.16, Zr101 2.27, Zr105 2.34", "O115": "Hf127 2.00, Zr92 2.14, Zr105 2.28", "Hf127": "O115 2.00, O119 2.06, O110 2.13, Cl130 2.38, Cl131 2.48, Cl128 2.63"}, "bader_charges_e": {"O110": -1.35, "O115": -1.31, "Hf127": 2.58}, "gap_eV": {"r²SCAN+rVV10": 4.4, "HSE06-D3(BJ)": 5.49}, "band_edges_from_the_vacuum_eV": {"r²SCAN+rVV10": {"highest_filled": -7.54, "lowest_empty": -3.14}, "HSE06-D3(BJ)": {"highest_filled": -8.25, "lowest_empty": -2.76}}, "dipole_e_Å": -0.75, "other_bonds_since_the_reactants": "Zr91–O118, Zr101–Cl128, Zr105–Cl131 and O119–Hf127 formed, and Zr103–O119 and Zr105–O118 parted"}, {"state": "the leaving gas", "is": "a molecule of HCl", "lengths_Å": {"H121–Cl129": 1.28}, "stiff_vibrations_per_cm": [2972], "bonded_neighbours_Å": {"H121": "Cl129 1.28", "Cl129": "H121 1.28"}, "bader_charges_e": {"H121": 0.29, "Cl129": -0.29}, "homo_lumo_gap_eV": {"r²SCAN+rVV10": 7.77, "HSE06-D3(BJ)": 8.29}}]}, "structures": {"about": "Positions in Å of the reacting groups and the atoms that hold them, with the vacuum along +z. The slab is periodic in its plane, so two bonded atoms may be printed a cell apart. The minima and saddles are r²SCAN+rVV10's.", "the path's start": "Zr92 7.21 -1.91 13.98; Zr97 7.83 2.12 14.23; Zr101 4.60 3.34 14.50; Zr102 3.89 -4.07 14.43; Zr105 4.29 -0.19 14.73; O110 5.94 1.41 15.00; O115 6.21 -0.98 15.80; O119 7.84 2.52 16.38; H121 5.97 -1.67 16.43; Hf127 6.47 1.08 17.03; Cl128 5.05 3.38 17.07; Cl129 8.62 -0.12 17.34; Cl130 6.51 1.49 19.36; Cl131 4.16 0.05 17.44", "saddle 1": "Zr92 7.21 -1.88 14.02; Zr97 7.83 2.09 14.27; Zr101 4.59 3.32 14.50; Zr102 3.90 -4.07 14.44; Zr105 4.28 -0.21 14.69; O110 5.86 1.46 14.97; O115 6.21 -0.86 15.76; O119 7.89 1.82 16.42; H121 6.31 -1.55 16.54; Hf127 6.16 0.94 17.04; Cl128 5.06 3.22 17.20; Cl129 6.89 -2.20 18.06; Cl130 6.97 1.18 19.23; Cl131 3.94 -0.04 17.47", "saddle 2": "Zr92 7.17 -1.86 14.08; Zr97 7.83 2.11 14.24; Zr101 4.59 3.32 14.51; Zr102 3.89 -4.07 14.48; Zr105 4.29 -0.21 14.65; O110 5.87 1.46 14.88; O115 6.15 -0.91 15.75; O119 7.87 1.93 16.40; H121 4.96 -2.41 17.01; Hf127 6.22 0.78 16.86; Cl128 5.14 3.12 17.24; Cl129 4.69 -3.66 17.28; Cl130 7.50 -0.05 18.69; Cl131 3.97 -0.03 17.54", "the path's end": "Zr92 7.17 -1.86 14.08; Zr97 7.83 2.11 14.24; Zr101 4.59 3.32 14.51; Zr102 3.89 -4.06 14.48; Zr105 4.29 -0.21 14.64; O110 5.87 1.47 14.88; O115 6.19 -0.88 15.72; O119 7.87 1.92 16.40; H121 4.37 -2.41 17.31; Hf127 6.23 0.77 16.85; Cl128 5.10 3.07 17.26; Cl129 4.50 -3.71 17.32; Cl130 7.49 -0.04 18.70; Cl131 3.99 -0.14 17.54"}, "run_times": ["search for the step's paths with the learned potential PET-MAD and D3(BJ) (131 atoms): 5,793 s on 16 vCPUs (AMD EPYC).", "first guesses at the step's saddles with the learned potential PET-MAD and D3(BJ) (131 atoms): 304 s on 16 vCPUs (Intel Xeon).", "searches for saddles and their ends with a learned potential, and not DFT, 3 runs (131 atoms): 26 to 342 s each on one shared H100.", "turning groups about their bonds, with no energies: 3 s on 4 vCPUs (AMD EPYC).", "relaxations with a learned potential, and not DFT, 2 runs (129 to 131 atoms): 34 to 60 s each on one shared H100.", "checks of the proposed structures with the learned potential PET-MAD and D3(BJ), 2 runs (131 atoms): 45 to 255 s each on 8 vCPUs (AMD EPYC, Intel Xeon).", "r²SCAN+rVV10 relaxation in our DFT code, with the learned potential PET-MAD choosing the steps, 11 runs (126 to 131 atoms): 38 to 109 s each on 16 vCPUs (AMD EPYC, AMD EPYC 9755, Intel Xeon).", "r²SCAN+rVV10 single point in our DFT code, with a search for lower electronic states, 16 runs (126 to 131 atoms): 76 to 169 s each on 16 vCPUs (AMD EPYC, AMD EPYC 9755, Intel Xeon).", "r²SCAN+rVV10 relaxation of a molecule in our DFT code, with the learned potential PET-MAD choosing the steps, 2 runs (2 to 5 atoms): 17 to 18 s each on 8 vCPUs (AMD EPYC).", "r²SCAN+rVV10 single point of a molecule in our DFT code, with a search for lower electronic states, 2 runs (2 to 5 atoms): 23 to 31 s each on 8 vCPUs (AMD EPYC).", "r²SCAN+rVV10 search for saddles and their ends in our DFT code, with the learned potential PET-MAD choosing the steps (131 atoms): 1,607 s on 16 vCPUs (AMD EPYC).", "search for the lowest product with the learned potential PET-MAD and D3(BJ) (131 atoms): 455 s on 16 vCPUs (AMD EPYC).", "relaxations with the learned potential PET-MAD and D3(BJ) (129 atoms): 147 s on 16 vCPUs (AMD EPYC).", "rev-vdW-DF2 single point of a molecule in our DFT code, with a search for lower electronic states, 2 runs (2 to 5 atoms): 22 s each on 8 vCPUs (AMD EPYC, Intel Xeon).", "RPBE single point of a molecule in our DFT code, with a search for lower electronic states, 2 runs (2 to 5 atoms): 8 to 16 s each on 8 vCPUs (AMD EPYC, Intel Xeon).", "HSE06-D3(BJ) single point of a molecule in our DFT code, with a search for lower electronic states, 2 runs (2 to 5 atoms): 19 to 24 s each on 8 vCPUs (AMD EPYC).", "ωB97M-V single point of a molecule in our DFT code, with a search for lower electronic states, 2 runs (2 to 5 atoms): 49 to 58 s each on 8 vCPUs (AMD EPYC, Intel Xeon).", "rev-vdW-DF2 single point in our DFT code, with a search for lower electronic states, 2 runs (126 to 131 atoms): 55 to 155 s each on 16 vCPUs (AMD EPYC, AMD EPYC 9755).", "RPBE single point in our DFT code, with a search for lower electronic states, 2 runs (126 to 131 atoms): 30 to 84 s each on 16 vCPUs (AMD EPYC, AMD EPYC 9755).", "HSE06-D3(BJ) single point in our DFT code, with a search for lower electronic states (126 atoms): 22 s on one H200.", "ωB97M-V single point in our DFT code, with a search for lower electronic states (126 atoms): 45 s on one H200.", "rev-vdW-DF2 single points on 6 structures in our DFT code, with a search for lower electronic states (131 atoms): 751 s on 16 vCPUs (AMD EPYC 9755).", "RPBE single points on 6 structures in our DFT code, with a search for lower electronic states (131 atoms): 389 s on 16 vCPUs (AMD EPYC 9755).", "HSE06-D3(BJ) single points on 6 structures in our DFT code, with a search for lower electronic states (131 atoms): 109 s on one H100.", "ωB97M-V single points on 6 structures in our DFT code, with a search for lower electronic states (131 atoms): 285 s on one H100.", "r²SCAN+rVV10 force constants by finite differences in our DFT code, 8 runs (126 to 131 atoms): 362 to 1,868 s each on 16 vCPUs (AMD EPYC, AMD EPYC 9755, Intel Xeon).", "r²SCAN+rVV10 force constants by finite differences in our DFT code, 2 runs (2 to 5 atoms): 50 to 82 s each on 8 vCPUs (AMD EPYC).", "HSE06-D3(BJ) single point in our DFT code, with a search for lower electronic states (131 atoms): 19 s on one H100.", "ωB97M-V single point in our DFT code, with a search for lower electronic states (131 atoms): 51 s on one H100.", "search for paths from the adsorbed complex with the learned potential PET-MAD and D3(BJ) (131 atoms): 3,975 s on 8 vCPUs (AMD EPYC 9755).", "r²SCAN+rVV10 search for a saddle in our DFT code, with the learned potential PET-MAD choosing the steps (131 atoms): 466 s on 16 vCPUs (AMD EPYC 9755)."]}